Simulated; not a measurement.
{"formula": "BaPbCd2F8", "space_group": "I-4m2", "property": "electric field gradients and quadrupole couplings", "method": {"name": "r²SCAN", "program": "dft", "known_error": "In our tests on 74 crystals, 83 quadrupole couplings of various elements lay typically 10% from the measured ones, and within 25% four times in five, though small ones can be far off."}, "notes": ["The gradients are for atoms at rest. Vzz is the tensor's principal value of largest size. A coupling is the size of eQVzz/h, for the isotope's tabulated quadrupole moment Q (Stone, IAEA, INDC(NDS)-0833, 2021). A site's number counts its element's sites in the structure's order.", "Spin–orbit coupling is left out, which can move the gradients at and beside Pb. In our tests it moved some heavy elements' by next to nothing, and Bi's in Bi₂Se₃ by over half.", "We haven't compared a gradient at Pb with measurement, so the known error doesn't cover it.", "The remaining notes are on the crystal's structure and ground state.", "Without spin–orbit coupling, the gap in r²SCAN of a halide of Tl or Pb is typically about 10% too narrow."], "structure": {"cell": {"a": 5.772, "c": 11.221}, "sites": [["Ba", "2a", 0, 0, 0], ["Pb", "2c", 0, 0.5, 0.25], ["Cd", "2b", 0, 0, 0.5], ["Cd", "2d", 0, 0.5, 0.75], ["F", "16j", 0.2228, 0.2437, 0.6278]], "relaxed_in": "r²SCAN", "starting_structure": "a calculated one from the Alexandria database"}, "values": {"sites": {"Ba": {"Vzz_1e21_V_per_m2": 4.64, "asymmetry": 0.0, "Vzz_axis": "along c", "isotope": "137Ba", "quadrupole_coupling_size_MHz": 26.5, "highest_NQR_line_MHz": 13.2}, "Pb": {"Vzz_1e21_V_per_m2": 4.23, "asymmetry": 0.0}, "Cd1": {"Vzz_1e21_V_per_m2": -1.95, "asymmetry": 0.0}, "Cd2": {"Vzz_1e21_V_per_m2": 0.72, "asymmetry": 0.0}, "F": {"Vzz_1e21_V_per_m2": -3.7, "asymmetry": 0.71}}}, "ground_state": {"method": "r²SCAN", "program": "dft", "energy_above_hull_meV_per_atom": 45, "magnetic_order": "none"}, "run_times": {"this_property": ["r²SCAN single point with electric field gradients (12 atoms, 200 k-points): 28 s on 4 vCPUs (Intel Xeon)."]}}